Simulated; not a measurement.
{"formula": "Sc3AgIn2", "space_group": "P4/mmm", "property": "relaxed structure and formation energy", "method": {"name": "r²SCAN", "program": "dft", "known_error": "On alloys and other crystals with few anions or none in our tests, it missed measured formation enthalpies by 0.05 eV per atom and volumes by 1.5% on average. Its competing phases and elements may have used one too. Put on one zero, their energies agreed within 0.13 meV per atom in nine of ten, but about one magnetic run in fifty ended in another state."}, "notes": ["A learned potential took the relaxation's first steps, and DFT finished it. No distortion of lower symmetry was looked for, except any that an order of spins or orbitals brings, so the crystal may be unstable against one.", "The hull is built from a list of measured and predicted phases of these elements, in the same method. Most of those were relaxed by a learned potential and then loosely by DFT, which in a few left the potential's cell as it was.", "In our tests the cohesive energies of 22 transition metals missed by 0.4 eV per atom on average, and a compound carries its elements' errors in proportion.", "The states at the Fermi level are averaged over about 0.1 eV.", "A label such as Sc1 counts that element's sites, in the structure's order.", "The formation energy is relative to hcp Sc (ferromagnetic in r²SCAN, unlike the real metal; the moments lower that metal by about 40 meV per Sc atom), fcc Ag and tetragonal In.", "Our list of phases has no other structure of this formula, so none was compared.", "r²SCAN can give a metal moments that are too large, or that the real one lacks, and can choose the wrong order."], "structure": {"cell": {"a": 3.353, "c": 11.514}, "sites": [["Sc", "1a", 0, 0, 0], ["Sc", "2g", 0, 0, 0.3486], ["Ag", "1d", 0.5, 0.5, 0.5], ["In", "2h", 0.5, 0.5, 0.1765]], "relaxed_in": "r²SCAN", "before_relaxation": {"source": "a calculated one from the Alexandria database", "space_group": "P4/mmm", "cell": {"a": 3.371, "c": 11.52}, "sites": [["Sc", "1a", 0, 0, 0], ["Sc", "2g", 0, 0, 0.3485], ["Ag", "1d", 0.5, 0.5, 0.5], ["In", "2h", 0.5, 0.5, 0.1753]]}}, "values": {"formation_energy_eV_per_atom": -0.452, "energy_above_hull_meV_per_atom": 19, "cohesive_energy_eV_per_atom": 3.74, "band_gap_eV": 0.0, "states_at_fermi_level_per_eV_per_atom": 0.57, "unenhanced_sommerfeld_coefficient_mJ_per_K2_per_mol_of_atoms": 1.35, "density_g_per_cm3": 6.06, "volume_Å3_per_atom": 21.57, "magnetic_order": "antiferromagnetic", "kind_of_order_is_decided_in_this_method": true, "net_moment_μB_per_formula_unit": 0.0, "dimensions_of_bonding": 3, "is_polar": false, "nearest_neighbours_Å": {"Sc–Ag": 2.94, "Sc–In": 3.09}, "neighbours": {"Sc1": "8 In at 3.12 Å and 4 Sc at 3.35 Å [cuboctahedron]", "Sc2": "4 Ag at 2.94 Å, 4 In at 3.09 Å and 5 Sc (4 at 3.35 and 1 at 3.49 Å)", "Ag": "8 Sc at 2.94 Å and 4 Ag at 3.35 Å", "In": "8 Sc (4 at 3.09 and 4 at 3.12 Å) and 4 In at 3.35 Å"}, "shortest_distances_of_other_pairs_Å": {"Ag–In": 3.72}, "lowest_mixture_of_other_formulas": [{"formula": "ScIn", "space_group": "P4/mmm", "share_of_atoms": 0.5, "formation_energy_eV_per_atom": -0.556, "structure_is_from": "the Materials Project"}, {"formula": "ScAg2", "space_group": "I4/mmm", "share_of_atoms": 0.25, "formation_energy_eV_per_atom": -0.292, "structure_is_from": "the Materials Project"}, {"formula": "Sc2In", "space_group": "P6_3/mmc", "share_of_atoms": 0.25, "formation_energy_eV_per_atom": -0.477, "structure_is_from": "the Materials Project"}], "energy_above_that_mixture_meV_per_atom": 19}, "notes_on_the_results": {"notes": ["The relaxed crystal is itself among the listed phases, one from Alexandria."]}, "run_times": {"relaxation_and_ground_state": ["The learned potential PET-MAD, first guess at the structure, which DFT may not use (6 atoms): 18 s on 4 vCPUs (AMD EPYC).", "r²SCAN single point, 11 runs: from 11 s (6 atoms, 384 k-points, light settings) to 49 s (12 atoms, 196 k-points, spin-polarised, light settings) on 4 vCPUs (AMD EPYC), summing to 4.7 min.", "r²SCAN single point, 3 runs (12 atoms, spin-polarised): from 20 s to 27 s (both of those: 192 k-points, light settings) on 16 vCPUs (AMD EPYC), summing to 69 s.", "r²SCAN relaxation, 4 runs (spin-polarised, 5 steps): from 18 s (6 atoms, 288 k-points) to 41 s (12 atoms, 484 k-points) on 16 vCPUs (AMD EPYC), summing to 1.8 min.", "r²SCAN single point, 4 runs (12 atoms, spin-polarised, light settings): from 35 s to 44 s (both of those: 200 k-points) on 4 vCPUs (AMD EPYC), summing to 2.7 min.", "r²SCAN single point, 2 runs (12 atoms, 200 k-points, spin-polarised, light settings): 24 to 30 s each on 16 vCPUs (AMD EPYC).", "r²SCAN single point with band energies (12 atoms, 484 k-points, bands at 100 k-points, spin-polarised): 31 s on 16 vCPUs (AMD EPYC).", "Together these used 1.7 vCPU-hours."]}}